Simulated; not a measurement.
{"material": "amorphous Hf₃₂Ta₂₇Bi₂₄Zr₁₇ oxide", "family": "optical oxide films and glasses", "design": {"base": "Hf", "second": "Zr", "second_percent": 17, "third": "Bi", "third_percent": 24, "fourth": "Ta", "fourth_percent": 27}, "nominal_atomic_percent": {"Bi": 7.96, "Hf": 10.61, "O": 66.83, "Ta": 8.96, "Zr": 5.64}, "method": "One cell of this glass, which learned potentials quenched from the melt and DFT then relaxed. One cell's values scatter about the glass's. Springs kept the hot anions from pairing. So fast a quench leaves more disorder than a real glass has, and the composition may really crystallise or unmix. VASP then calculated the cells in r²SCAN+rVV10 at one k-point, without spin. A cell counts as relaxed if no force is over 0.15 eV/Å. A learned potential proposes how the ions follow a strain or a field, and directions in which it slides are pinned. That can leave one cell's modulus a fifth too high. The moduli are Voigt's averages, an upper bound. Neighbours are counted within 1.32 times the cation's usual distance to its three nearest anions, and their means are over the cations. The mean bond length averages each kind of bond's median. The formation energy is from the elements' crystals and molecules, whose runs had their own cutoff and k-meshes, with no correction. The electrons' responses are plain r²SCAN's. ε∞ and the Born charges are from our DFT code, by perturbation theory on a 3×3×3 mesh, and the ions' part of κ from its r²SCAN+rVV10 forces at one k-point. For the charges and the ions' part, our DFT code first relaxed each cell's atoms and volume again, in r²SCAN+rVV10. ε∞, the other values and any relaxed structure shown are of the cells as VASP had relaxed them. The spectrum is VASP's, of independent electrons on a 2×2×2 mesh, with the empty bands raised by HSE06's shift. Tauc's line is fitted where α is 30,000 to 200,000 per cm, and no gap is given where it ends well below the cells' lowest transitions. The index is at 633 nm, from our DFT code's ε∞, with that spectrum's dispersion.", "check_against_measurements": {"summary": "Against measurements on dense films and bulk glasses of oxides and oxynitrides, this method's mean error, and its root-mean-square error in a change, were: density 1% low and 5% (45 cases); Young's modulus 18% low and 21% (29 cases); index 1% high and 3% (34 cases); dielectric constant κ 3% low and 37% (76 cases); Tauc gap 13% low and 23% (31 cases, and 1 with no value). Over amorphous materials of all sorts, they were 1% high and 2% for 50 bond lengths, and 1% high and 13% for 53 coordination numbers. No formation energy or thermal conductivity was compared. Those cases had ε∞, the Born charges and the forces from VASP, so the index and κ with our DFT code's haven't been compared with measurements.", "properties": {"density": {"bar": "met", "least_change_taken_as_resolved": "12%"}, "Young's modulus": {"bar": "missed, with an error in a change of 21% (23% among films), against a bar of 11% and 64% for predicting no change", "least_change_taken_as_resolved": "26%"}, "refractive index": {"bar": "missed, with an error in a change of 4.1% among films, against a bar of 3.5% and 19% for predicting no change", "least_change_taken_as_resolved": "7%"}, "dielectric constant κ": {"bar": "missed, with an error in a change of 37% (45% among films), against a bar of 15% and 90% for predicting no change", "least_change_taken_as_resolved": "57%"}, "Tauc gap": {"bar": "missed, with an error in a change of 23%, against a bar of 9% and 39% for predicting no change", "least_change_taken_as_resolved": "26%"}, "mean bond length": {"bar": "missed, with an error in a change of 2.7% among films, against a bar of 2% and 22% for predicting no change", "least_change_taken_as_resolved": "4%"}, "mean coordination number": {"bar": "missed, with an error in a change of 13% (15% among films), against a bar of 10% and 69% for predicting no change", "least_change_taken_as_resolved": "17%"}}}, "atoms_in_the_cell": {"Bi": 7, "Hf": 11, "O": 67, "Ta": 9, "Zr": 6}, "density_g_per_cm3": 8.261, "youngs_modulus_gpa": 99.742, "mean_coordination": 6.121, "mean_bond_length_angstrom": 2.112, "formation_energy_ev_per_atom": -3.096, "static_dielectric_constant": 23.376, "refractive_index": 2.222, "tauc_gap_ev": 4.295, "bulk_modulus_gpa": 90.628, "shear_modulus_gpa": 37.879, "electronic_dielectric_constant": 4.73, "hse06_gap_between_levels_at_gamma_ev": 4.528, "failures": [], "structure_from_the_learned_potential": {"cubic_cell_side_angstrom": 11.074, "positions_angstrom": {"Bi": [[2.377, 10.86, 9.451], [4.034, 7.725, 9.781], [2.434, 6.934, 2.877], [9.199, 7.574, 2.992], [5.825, 10.597, 8.19], [6.263, 5.99, 1.705], [8.729, 3.999, 10.272]], "Hf": [[2.537, 9.149, 6.324], [5.963, 8.021, 4.956], [5.648, 2.415, 10.45], [2.402, 3.658, 10.399], [5.016, 0.05, 4.533], [10.061, 2.482, 3.408], [7.069, 2.587, 2.262], [2.581, 5.361, 7.561], [8.268, 10.888, 4.137], [11.011, 0.181, 6.14], [3.34, 2.338, 2.496]], "O": [[10.27, 7.244, 10.112], [0.594, 7.187, 1.743], [0.372, 9.885, 9.356], [9.788, 0.568, 10.863], [10.233, 5.043, 0.348], [8.281, 9.748, 2.342], [2.037, 7.228, 7.226], [7.073, 4.113, 0.662], [4.888, 7.734, 1.054], [0.399, 9.24, 6.7], [4.752, 0.964, 9.393], [7.263, 7.719, 6.401], [7.846, 5.8, 9.254], [1.359, 4.946, 9.147], [2.054, 5.123, 0.634], [8.506, 9.524, 10.678], [6.013, 3.999, 3.372], [10.435, 3.922, 4.847], [10.566, 1.131, 7.934], [4.032, 2.088, 4.532], [1.14, 5.741, 4.074], [3.229, 4.226, 3.392], [3.815, 9.69, 10.759], [9.195, 10.429, 6.682], [0.807, 4.69, 6.589], [4.31, 3.862, 10.322], [2.665, 2.97, 8.167], [5.517, 3.695, 6.328], [10.239, 6.724, 7.345], [6.516, 1.058, 3.621], [3.634, 0.245, 2.586], [3.044, 4.156, 5.877], [6.705, 10.075, 5.148], [6.687, 3.345, 8.99], [1.187, 2.651, 3.416], [4.904, 6.188, 4.788], [1.93, 8.53, 4.301], [2.269, 2.182, 0.771], [9.535, 1.212, 4.923], [9.264, 9.116, 4.474], [5.007, 2.422, 1.45], [7.299, 1.595, 0.402], [9.123, 8.67, 8.452], [0.967, 0.045, 1.699], [1.745, 7.43, 10.043], [4.919, 0.668, 6.527], [5.068, 9.284, 3.377], [4.523, 5.736, 8.024], [7.932, 4.968, 6.458], [0.421, 10.796, 4.206], [8.733, 1.06, 2.419], [2.94, 10.776, 4.923], [7.122, 7.145, 3.376], [7.582, 0.415, 8.882], [9.54, 6.612, 4.972], [1.139, 2.14, 6.044], [6.41, 8.155, 9.463], [6.158, 10.43, 0.909], [7.853, 7.036, 0.678], [10.607, 2.633, 1.428], [4.439, 8.763, 5.99], [0.713, 2.37, 9.924], [3.211, 9.24, 8.364], [2.652, 9.035, 1.938], [9.828, 3.976, 7.922], [8.567, 3.629, 2.999], [2.139, 0.127, 7.228]], "Ta": [[0.553, 6.255, 0.129], [0.332, 1.347, 0.501], [4.783, 4.33, 4.708], [8.048, 10.874, 0.843], [4.574, 9.526, 1.491], [9.768, 5.169, 6.276], [8.111, 7.62, 9.959], [1.409, 4.051, 4.714], [1.955, 10.274, 3.286]], "Zr": [[3.209, 1.826, 6.524], [0.383, 8.003, 8.571], [0.435, 2.952, 7.936], [9.393, 10.708, 8.866], [9.158, 8.297, 6.354], [6.387, 4.851, 7.775]]}}, "structure_relaxed_by_dft": {"cubic_cell_side_angstrom": 11.029, "positions_angstrom": {"Bi": [[2.41, 10.839, 9.427], [4.05, 7.672, 9.745], [2.426, 6.882, 2.849], [9.158, 7.532, 2.925], [5.771, 10.469, 8.127], [6.214, 5.935, 1.707], [8.694, 3.938, 10.222]], "Hf": [[2.529, 9.134, 6.315], [5.95, 7.969, 4.94], [5.623, 2.358, 10.394], [2.4, 3.657, 10.361], [5.004, 0.028, 4.517], [10.026, 2.475, 3.376], [7.041, 2.57, 2.259], [2.559, 5.357, 7.541], [8.249, 10.836, 4.135], [10.967, 0.209, 6.104], [3.321, 2.328, 2.49]], "O": [[10.202, 7.204, 10.069], [0.581, 7.169, 1.736], [0.35, 9.869, 9.301], [9.728, 0.581, 10.801], [10.209, 5.011, 0.331], [8.253, 9.691, 2.33], [2.03, 7.236, 7.227], [7.026, 4.092, 0.653], [4.879, 7.689, 1.038], [0.397, 9.236, 6.656], [4.652, 0.948, 9.309], [7.239, 7.671, 6.394], [7.796, 5.756, 9.22], [1.343, 4.989, 9.154], [2.088, 5.125, 0.663], [8.506, 9.454, 10.646], [6.0, 3.973, 3.381], [10.392, 3.886, 4.839], [10.499, 1.148, 7.888], [4.02, 2.092, 4.522], [1.104, 5.734, 4.076], [3.22, 4.217, 3.392], [3.836, 9.673, 10.713], [9.14, 10.4, 6.628], [0.786, 4.692, 6.576], [4.311, 3.828, 10.286], [2.644, 3.038, 8.157], [5.413, 3.609, 6.377], [10.186, 6.697, 7.308], [6.502, 1.038, 3.608], [3.625, 0.238, 2.565], [3.019, 4.167, 5.866], [6.691, 10.013, 5.145], [6.677, 3.297, 8.958], [1.193, 2.627, 3.382], [4.886, 6.147, 4.817], [1.923, 8.493, 4.297], [2.269, 2.163, 0.753], [9.5, 1.228, 4.908], [9.259, 9.074, 4.431], [4.992, 2.4, 1.444], [7.291, 1.609, 0.398], [9.07, 8.637, 8.403], [0.968, 0.015, 1.664], [1.727, 7.457, 10.015], [4.916, 0.654, 6.494], [5.068, 9.231, 3.367], [4.498, 5.75, 8.02], [7.854, 4.909, 6.405], [0.404, 10.772, 4.174], [8.718, 1.049, 2.411], [2.928, 10.741, 4.893], [7.08, 7.097, 3.37], [7.502, 0.384, 8.917], [9.482, 6.569, 4.932], [1.172, 2.157, 6.014], [6.363, 8.127, 9.415], [6.145, 10.407, 0.9], [7.812, 6.997, 0.681], [10.562, 2.63, 1.396], [4.428, 8.753, 5.946], [0.71, 2.377, 9.872], [3.29, 9.238, 8.314], [2.653, 8.975, 1.924], [9.764, 3.974, 7.91], [8.54, 3.637, 2.972], [2.156, 0.162, 7.202]], "Ta": [[0.567, 6.228, 0.113], [0.336, 1.332, 0.477], [4.766, 4.284, 4.72], [8.033, 10.832, 0.83], [4.561, 9.49, 1.486], [9.702, 5.15, 6.236], [8.087, 7.583, 9.919], [1.401, 4.033, 4.694], [1.944, 10.22, 3.273]], "Zr": [[3.257, 1.871, 6.53], [0.358, 7.989, 8.538], [0.418, 2.952, 7.897], [9.336, 10.675, 8.818], [9.132, 8.265, 6.306], [6.355, 4.822, 7.763]]}}, "run_times": ["r²SCAN response to a field in our DFT code, 8 runs (99 to 100 atoms): 40 to 49 s each on one H100.", "r²SCAN+rVV10 relaxation in our DFT code, 4 runs (99 to 100 atoms): 90 to 115 s each on 8 vCPUs (AMD EPYC).", "r²SCAN+rVV10 force constants in our DFT code, along moves proposed by the learned potential PET-MAD-S 1.6, 4 runs (99 to 100 atoms): 196 to 255 s each on 8 vCPUs (AMD EPYC)."]}